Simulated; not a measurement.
{"formula": "CuFe2InSe4", "space_group": "I-42m", "property": "Raman spectrum", "method": {"name": "harmonic modes at Γ, from force constants by displacements in r²SCAN", "program": "The DFT code, with our own scripts for the modes and their symmetries", "known_error": "In our tests on 11 magnets with a gap, ten of them with a U, half of 62 measured Raman lines were met within 1.2%, and nine in ten within 3.8%."}, "notes": ["Only a few kinds of bond are examined in naming a mode's motion, so it may also stretch others.", "The lines' areas aren't calculated.", "Scattering by magnons is left out.", "The remaining notes are on the crystal's structure and ground state.", "r²SCAN's large moments can open a gap in a chalcogenide or pnictide of Fe, Co or Ni that is really a metal, as FeSe is, though a real gap may also be over twice as wide.", "r²SCAN can choose the wrong magnetic order, or give one to a crystal that really has none."], "values": {"lines_allowed_by_symmetry": 14, "strongest_line_cm-1": null, "strongest_line_percent_of_area": null, "strongest_line_efficiency_1e-9_per_cm_per_sr": null, "total_efficiency_1e-9_per_cm_per_sr": null, "lines": [{"frequency_cm-1": 59, "symmetry": "E", "kinetic_energy_and_motion": "Se 42%, Fe 26%, In 21%"}, {"frequency_cm-1": 72, "symmetry": "B2", "kinetic_energy_and_motion": "In 36%, Se 33%, Cu 31%"}, {"frequency_cm-1": 73, "symmetry": "E", "kinetic_energy_and_motion": "Se 38%, Cu 27%, Fe 18%"}, {"frequency_cm-1": 96, "symmetry": "B1", "kinetic_energy_and_motion": "Fe 52%, Se 48%"}, {"frequency_cm-1": 160, "symmetry": "E", "kinetic_energy_and_motion": "Cu 47%, Fe 26%, Se 20%; stretches Cu–Se"}, {"frequency_cm-1": 170, "symmetry": "B2", "kinetic_energy_and_motion": "Cu 51%, In 18%, Se 16%; stretches Cu–Se"}, {"frequency_cm-1": 172, "symmetry": "A1", "kinetic_energy_and_motion": "Se 100%"}, {"frequency_cm-1": 180, "symmetry": "A1", "kinetic_energy_and_motion": "Se 100%"}, {"frequency_cm-1": 202, "symmetry": "E", "kinetic_energy_and_motion": "Se 58%, In 37%"}, {"frequency_cm-1": 213, "symmetry": "B2", "kinetic_energy_and_motion": "Se 62%, In 25%"}, {"frequency_cm-1": 217, "symmetry": "E", "kinetic_energy_and_motion": "Fe 54%, Se 44%; stretches Fe–Se"}, {"frequency_cm-1": 220, "symmetry": "E", "kinetic_energy_and_motion": "Fe 54%, Se 45%; stretches Fe–Se"}, {"frequency_cm-1": 223, "symmetry": "B2", "kinetic_energy_and_motion": "Fe 60%, Se 37%; stretches Fe–Se"}, {"frequency_cm-1": 225, "symmetry": "B1", "kinetic_energy_and_motion": "Se 52%, Fe 48%; stretches Fe–Se"}], "optical_modes_by_where_symmetry_allows_them": {"Raman": "2A1 + 2B1", "Raman and infrared": "4B2 + 6E", "neither Raman nor infrared": "A2"}}, "structure": {"cell": {"a": 5.681, "c": 11.637}, "sites": [["Cu", "2a", 0, 0, 0], ["Fe", "4d", 0, 0.5, 0.25], ["In", "2b", 0, 0, 0.5], ["Se", "8i", 0.2344, 0.2344, 0.1293]], "relaxed_in": "r²SCAN", "starting_structure": "a calculated one from the Materials Project"}, "ground_state": {"method": "r²SCAN", "program": "dft", "energy_above_hull_meV_per_atom": 55, "magnetic_order": "antiferromagnetic"}, "notes_on_the_results": {"notes": ["No program here can calculate the response to a field of this crystal in r²SCAN.", "A separate calculation of its harmonic spectrum, by frozen waves, found no imaginary mode at its own wavevectors."]}, "run_times": {"this_property": ["r²SCAN finite-difference Γ-point phonons with their ground state, 2 runs (8 atoms, spin-polarised): 3.6 min (200 k-points) and 14 min (864 k-points) on 16 vCPUs (AMD EPYC)."]}}